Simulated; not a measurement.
{"formula": "Ge2TeSe", "space_group": "Pm", "property": "point defect", "of": {"defect": "As on Ge's site", "site": ["Ge", "1b", 0.4645, 0.5, 0.4688]}, "method": {"name": "HSE06 supercell at one k-point, with the atoms held where r²SCAN+rVV10 left them after a search in PBEsol, and corrected for its size", "program": "VASP 6.6.1, with our DFT code for the band gap and the permittivities, and pydefect 0.10.1 for the correction", "known_error": "Twenty donors' levels were 0.13 eV from measured ones on average, but the eight deeper than 0.1 eV were 0.3 off and the worst 1.2; those tests had no host whose gap r²SCAN closes."}, "notes": ["A shallow level's depth isn't the hybrid's own, since the model takes its mass and permittivity from the study in r²SCAN."], "caution": "Some of these results are doubtful; see the notes after them.", "values": {"host_band_gap_eV": 0.2, "stable_charges": [1, 0], "transition_levels": [{"charges": "+1/0", "above_valence_band_eV": 0.2, "below_conduction_band_eV": 0.0, "kind": "shallow donor"}]}, "structure": {"cell": {"a": 4.276, "b": 4.045, "c": 5.91, "beta": 94.32}, "sites": [["Ge", "1a", 0, 0, 0], ["Ge", "1b", 0.4645, 0.5, 0.4688], ["Te", "1a", 0.9223, 0, 0.5162], ["Se", "1b", 0.3965, 0.5, 0.03]], "relaxed_in": "r²SCAN+rVV10", "starting_structure": "an ordered model of a disordered alloy, made by putting other elements into a structure from the Materials Project or the Crystallography Open Database and relaxing it with the learned potential PET-OMat"}, "ground_state": {"method": "r²SCAN+rVV10", "program": "our DFT code", "energy_above_hull_meV_per_atom": 58, "magnetic_order": "none"}, "notes_on_the_results": {"notes": ["Charges from +1 to −1 were calculated, in a supercell of 48 atoms whose images lie 11.1 Å apart. There, at one mean-value k-point, away from Γ, VASP relaxed ten defect structures with PBEsol, and then, with r²SCAN+rVV10, the best at each charge that the defect held. A relaxation stops, often at its first step in the second functional, once it is predicted to gain under 4 meV more in the first or 8 meV in the second, and that gain is counted. One that runs out of steps may have up to 50 meV left. The size correction (after Kumagai and Oba) uses a static permittivity of 37 to 99 by axis, from our DFT code's perturbation theory with r²SCAN. That functional gives this crystal next to no gap, so the permittivity is a rough one, from a coarse k-mesh that avoids the points of high symmetry. Of two sites it is on the one that is lowest at a charge of +1, by 0.22 eV in PBEsol. Its other charges were started only there, and on another site its levels may differ.", "VASP then ran HSE06 on three of the defect's structures and on the perfect cell, with the atoms held. Those are the states that were stable in r²SCAN or might become so, and the hybrid hasn't tested any other charge. The valence-band top is the perfect cell's highest level, moved by r²SCAN's step from its k-point to the true top, and the gap of 0.2 eV is HSE06's by our DFT code. Spin–orbit coupling is left out, and may narrow that gap by up to a few tenths of an eV.", "As the Fermi level rises through the gap, the defect's charge goes from +1 to 0. (+1/0) is shallow: no deeper state of its electron was found, and a hydrogen-like model with a calculated band mass of 0.19 free-electron masses binds it by under 0.01 eV. No negative state was found to be stable in the gap (though the crossing (+1/−1) lies only 0.14 eV inside the conduction band).", "Counting from the valence-band top, the study from r²SCAN+rVV10's energies, in the same gap, has (+1/−1) at 0.17 eV.", "At a charge of +1, it has 1 Se at 2.47 Å and 4 Te at 2.74 to 3.14 Å, where Ge had 1 Se at 2.59 Å and 4 Te at 2.81 to 3.10 Å.", "A DX centre isn't ruled out, since the search has missed that deep state of charge −1 in other such donors. With so narrow a gap in r²SCAN the bands are far from parabolic, so the band mass is rough, and so is a shallow level's depth. Only the nearest neighbours are listed, so longer bonds may be left out.", "In r²SCAN+rVV10 the crystal's bands meet or nearly do, so its step to the valence-band top is rough.", "The remaining notes are on the crystal's structure and ground state.", "The ground state's bands, in r²SCAN+rVV10, touch or overlap only slightly, and that functional can close a real gap."]}, "run_times": {"this_property": ["Our DFT code, r²SCAN single point, 2 runs (4 atoms): 5 s (90 k-points) and 8 s (350 k-points) on 4 vCPUs (AMD EPYC).", "Our DFT code, r²SCAN single point with band energies, 6 runs (4 atoms): from 6 s (216 k-points, bands at 20 k-points) to 15 s (216 k-points, bands at 339 k-points) on 4 vCPUs (AMD EPYC), summing to 53 s.", "Our DFT code, r²SCAN single point with band energies (4 atoms, 216 k-points, bands at 2,024 k-points): 24 s on 16 vCPUs (AMD EPYC).", "Our DFT code, HSE06 single point with band energies, 4 runs (4 atoms, 168 k-points): from 54 s (bands at 3 k-points) to 3.1 min (bands at 9 k-points) on 16 vCPUs, summing to 6.4 min.", "Our DFT code, r²SCAN DFPT permittivity and Born charges with their ground state (4 atoms, 72 k-points): 79 s on 4 vCPUs (AMD EPYC).", "Our DFT code, r²SCAN DFPT Γ-point phonons with their ground state (4 atoms, 72 k-points): 3.1 min on 4 vCPUs (AMD EPYC).", "pydefect, finite-size charge corrections, 11 runs: 3 s each on 4 vCPUs (AMD EPYC), summing to 33 s.", "Its runs, timed or not, include those on the perfect crystal, and the semilocal search for the defect's structures."]}}